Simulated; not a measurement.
{"guest": "F", "face": "CoSi₂(110)", "about": "F in place of Si, from the face inwards. That bears on whether it gathers at the face of a growing film of CoSi2, or is buried in it. The face was cut from the crystal with a = 5.35 Å, with Co and Si outermost.", "method": "Plane-wave PAW DFT in VASP 6.6.1, with its usual datasets at 450 eV. rev-vdW-DF2 made the structures, from the proposals of the learned potential PET-MAD. RPBE, BEEF-vdW and r²SCAN+rVV10 are single points on those, with all lengths scaled to each one's own lattice. The face is an ideal one, in a small cell with no other defect, and energies are electronic unless they say otherwise. The slab is Co24Si48, 9.5 Å thick with its lowest 24 atoms held, in a cell of 0.81 nm² by 23 Å. Its k-mesh is 2×2 shifted for structures and 4×4 shifted for energies, which are extrapolated from a Gaussian smearing of 0.2 eV, and have a dipole correction. The slab's runs have no spin, and each state was tested for a magnet from one start in rev-vdW-DF2. Against rev-vdW-DF2's, lengths are +0.7% in RPBE, +0.2% in BEEF-vdW, -0.7% in r²SCAN+rVV10. The guest is counted from HF less ½ H2, in the gas, and the atom that it replaces from solid Si, which needn't be in equilibrium with this compound.", "search": "One Si atom was replaced in each of 3 of its planes. At each site, PET-MAD relaxed 32 starts up to 1.5 Å off the site, and DFT the lowest one or two that stayed within 2.4 Å of it and left the other atoms on theirs. Any structure in which whole planes of the film had slid was set aside, even if lower, since these values are for the unfaulted film. The guest may be lower between the atoms, on top of the face, or where a neighbour has filled the site, none of which is sought here, and nor is any barrier.", "known_errors": ["Our check against measurements, mostly quoted ones, had only lone atoms in pure metals, with no halogen and only two on a lattice site. It added the interstitials' zero-point energies. For the deepest H's energy against the enthalpy of solution in the bulk, in 14 cases (H), rev-vdW-DF2 was off by a mean 0.11 eV (24% of their mean size), and by 21% in the changes between them, which met our mark. The first figure is 42% in RPBE, 52% in BEEF-vdW and 23% in r²SCAN+rVV10. For the face's state against the deepest, beside the enthalpy of segregation, in 15 cases (C, S, Si and H), rev-vdW-DF2 was off by a mean 0.29 eV (23% of their mean size), and by 56% in the changes between them, which missed our mark. The first figure is 25% in RPBE, 25% in BEEF-vdW and 30% in r²SCAN+rVV10. Those on a lattice site were off by 0.70 eV (50%) and 0.75 eV (79%), against measurements that we had marked beforehand as weak.", "In random samples, the differences between a case's states and tops moved by a mean 0.01 eV (1% of their mean size) and at most 0.10 eV, in 174 cases, with two more k-points each way in rev-vdW-DF2. Lone atoms' formation energies then moved by a mean 0.01 eV (1% of their mean size) and at most 0.14 eV, in 171 cases. The Bader charges' grid wasn't tested.", "Our DFT code, a second code with its own datasets, differed on the energies between states and tops by a mean 0.02 eV (1% of their mean size) and at most 0.14 eV, in 122 cases, and in r²SCAN+rVV10 by a mean 0.02 eV (1% of their mean size) and at most 0.15 eV, in 122 cases. It didn't repeat the formation energies.", "On lattice sites, a larger slab moved those differences in rev-vdW-DF2 by a mean 0.11 eV (13% of their mean size) and at most 0.53 eV, in 18 cases, and the formation energies by a mean 0.09 eV (5% of their mean size) and at most 0.59 eV, in 20 cases.", "Between the atoms, a larger slab moved those differences in rev-vdW-DF2 by a mean 0.08 eV (4% of their mean size) and at most 0.37 eV, in 9 cases, and the formation energies by a mean 0.05 eV (4% of their mean size) and at most 0.20 eV, in 9 cases.", "With three times the starts, on the same potential, 1 of 119 states and 1 of 15 tops were new or over 0.05 eV lower."], "sites": [{"site_under_the_outermost_atoms_Å": 0.0, "the_guest_lies": "beside or over the vacancy, rather than in it", "formation_energy_eV": {"rev-vdW-DF2": 0.2, "RPBE": 0.2, "BEEF-vdW": 0.0, "r²SCAN+rVV10": 0.24, "range": "0.24 eV, 150% of their mean size", "signs": "too near zero to tell"}, "energy_over_that_at_3.8_Å_eV": {"rev-vdW-DF2": -2.62, "RPBE": -2.91, "BEEF-vdW": -2.8, "r²SCAN+rVV10": -2.89, "range": "0.29 eV, 10% of their mean size", "signs": "agree"}, "in_rev-vdW-DF2": {"move_off_the_site_Å": 2.37, "height_over_the_clean_face's_outermost_atoms_Å": 1.4, "nearest_neighbours_Å": {"Si": [1.64]}, "bader_charge_e": -0.85, "largest_move_of_a_film_atom_Å": 0.09, "it_and_its_neighbours_Å": "F 0.00 0.00 1.40; Si -0.46 -0.65 -0.03"}}, {"site_under_the_outermost_atoms_Å": 1.9, "the_guest_lies": "in the site", "formation_energy_eV": {"rev-vdW-DF2": 3.18, "RPBE": 3.54, "BEEF-vdW": 3.22, "r²SCAN+rVV10": 3.46, "range": "0.36 eV, 11% of their mean size", "signs": "agree"}, "energy_over_that_at_3.8_Å_eV": {"rev-vdW-DF2": 0.36, "RPBE": 0.44, "BEEF-vdW": 0.42, "r²SCAN+rVV10": 0.34, "range": "0.10 eV, 26% of their mean size", "signs": "agree"}, "in_rev-vdW-DF2": {"move_off_the_site_Å": 0.56, "height_over_the_clean_face's_outermost_atoms_Å": -2.34, "nearest_neighbours_Å": {"Co": [2.11, 2.11, 2.16], "Si": [2.54, 2.55, 2.55]}, "bader_charge_e": -0.71, "largest_move_of_a_film_atom_Å": 0.23, "it_and_its_neighbours_Å": "F 0.00 0.00 -2.34; Co -0.94 1.83 -1.90; Co 2.04 -0.27 -1.90; Co -0.93 -1.31 -3.79; Si -1.84 0.87 -3.86; Si 1.43 -1.45 -3.86; Si 1.44 2.04 -1.84"}}, {"site_under_the_outermost_atoms_Å": 3.8, "the_guest_lies": "in the site", "formation_energy_eV": {"rev-vdW-DF2": 2.82, "RPBE": 3.11, "BEEF-vdW": 2.8, "r²SCAN+rVV10": 3.12, "range": "0.32 eV, 11% of their mean size", "signs": "agree"}, "in_rev-vdW-DF2": {"move_off_the_site_Å": 0.1, "height_over_the_clean_face's_outermost_atoms_Å": -3.81, "nearest_neighbours_Å": {"Co": [2.19, 2.27, 2.3, 2.3]}, "bader_charge_e": -0.71, "largest_move_of_a_film_atom_Å": 0.1, "it_and_its_neighbours_Å": "F 0.00 0.00 -3.81; Co -0.71 -1.01 -2.01; Co -0.73 -1.03 -5.70; Co 2.30 0.06 -3.78; Co -0.71 2.19 -3.78"}}], "doubts": ["Some of these results are doubtful; see the notes after them."], "notes_on_the_results": {"doubts": ["The state at 1.9 Å isn't the lowest that was found. A structure with the guest over 2.4 Å from the site lies 2.49 eV lower, in rev-vdW-DF2 on the structures' mesh, and such structures weren't sought for themselves."]}, "run_times": ["rev-vdW-DF2 single points on a crystal at several volumes in VASP, 2 runs (2 to 3 atoms): 390 to 395 s each on 16 vCPUs (AMD EPYC).", "RPBE single points on a crystal at several volumes in VASP, 2 runs (2 to 3 atoms): 23 to 37 s each on 16 vCPUs (AMD EPYC).", "BEEF-vdW single points on a crystal at several volumes in VASP, 2 runs (2 to 3 atoms): 395 to 445 s each on 16 vCPUs (AMD EPYC).", "r²SCAN+rVV10 single points on a crystal at several volumes in VASP, 2 runs (2 to 3 atoms): 148 to 367 s each on 16 vCPUs (AMD EPYC).", "a search with the learned potential PET-MAD, 4 runs (72 atoms): 59 to 148 s each on 16 vCPUs (AMD EPYC, Intel Xeon).", "rev-vdW-DF2 relaxation of a slab in VASP, with the learned potential PET-MAD choosing the steps, 9 runs (72 atoms): 403 to 588 s each on 16 vCPUs (AMD EPYC, Intel Xeon).", "rev-vdW-DF2 single point on a slab in VASP, with Bader's charges by critic2, 6 runs (72 atoms): 424 to 645 s each on 16 vCPUs (AMD EPYC, Intel Xeon).", "RPBE, BEEF-vdW and r²SCAN+rVV10 single points on a slab in VASP, 4 runs (72 atoms): 1,808 to 3,292 s each on 16 vCPUs (AMD EPYC).", "rev-vdW-DF2 test for spin in VASP, 4 runs (72 atoms): 713 to 1,066 s each on 16 vCPUs (AMD EPYC).", "rev-vdW-DF2 relaxation of a molecule, and its single points in four functionals, in VASP, 2 runs (2 atoms): 132 to 278 s each on 16 vCPUs (AMD EPYC, Intel Xeon)."]}